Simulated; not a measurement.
{"formula": "YInS2", "space_group": "R3m", "property": "electric field gradients and quadrupole couplings", "method": {"name": "r²SCAN+rVV10", "program": "dft", "known_error": "In our tests on 74 crystals, 83 quadrupole couplings of various elements lay typically 10% from the measured ones, and within 25% four times in five, though small ones can be far off."}, "notes": ["The gradients are for atoms at rest. Vzz is the tensor's principal value of largest size. A coupling is the size of eQVzz/h, for the isotope's tabulated quadrupole moment Q (Stone, IAEA, INDC(NDS)-0833, 2021). A site's number counts its element's sites in the structure's order.", "Spin–orbit coupling is left out, which can move the gradients at and beside In. In our tests it moved some heavy elements' by next to nothing, and Bi's in Bi₂Se₃ by over half."], "caution": "The crystal's structure or ground state is in some doubt; see the notes after the results.", "values": {"sites": {"Y": {"Vzz_1e21_V_per_m2": 1.46, "asymmetry": 0.0}, "In": {"Vzz_1e21_V_per_m2": -3.52, "asymmetry": 0.0, "Vzz_axis": "along c", "isotope": "115In", "quadrupole_coupling_size_MHz": 65.6, "highest_NQR_line_MHz": 10.9}, "S1": {"Vzz_1e21_V_per_m2": 1.61, "asymmetry": 0.0, "isotope": "33S", "quadrupole_coupling_size_MHz": 2.7, "highest_NQR_line_MHz": 1.35}, "S2": {"Vzz_1e21_V_per_m2": 1.19, "asymmetry": 0.0, "isotope": "33S", "quadrupole_coupling_size_MHz": 1.99, "highest_NQR_line_MHz": 0.995}}}, "structure": {"cell": {"a": 3.946, "c": 22.658}, "sites": [["Y", "3a", 0, 0, 0], ["In", "3a", 0, 0, 0.1708], ["S", "3a", 0, 0, 0.3986], ["S", "3a", 0, 0, 0.5976]], "relaxed_in": "r²SCAN+rVV10", "starting_structure": "a calculated one from the Alexandria database"}, "ground_state": {"method": "r²SCAN+rVV10", "program": "dft", "energy_above_hull_meV_per_atom": 84, "magnetic_order": "none"}, "notes_on_the_results": {"notes": ["By Löwdin's projections, In's p orbital along the axis of Vzz holds 0.36 electrons, and the two across it 0.30 each on average. These counts move charge from anions to cations, so they compare only between sites with like neighbours, and to about 0.03 electron. In our tests an imbalance of under 0.2 electron followed the gradient poorly.", "The remaining notes are on the crystal's structure and ground state.", "Another structure of this formula, one built by analogy with a form of TlYS₂, in space group R-3m, lies 19 meV per atom below the crystal.", "At its size, the gap in r²SCAN+rVV10 is typically 20 to 40% too narrow, by our tests, and can be under half the real one."]}, "run_times": {"this_property": ["r²SCAN+rVV10 single point with electric field gradients (4 atoms, 400 k-points): 10 s on 4 vCPUs (AMD EPYC).", "r²SCAN+rVV10 single point (4 atoms, 400 k-points): 11 s on 4 vCPUs (AMD EPYC).", "Together these used 84 vCPU-seconds."]}}